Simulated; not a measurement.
{"title": "A matched pair for the selective deposition of Mo: MoCl₅, with aniline as the inhibitor, on Mo(110) and on hydroxylated SiC", "precursor": "MoCl₅ [molybdenum pentachloride]", "inhibitor": "aniline", "co-reactant": "H₂ [hydrogen]", "series": ["Selective deposition: MoCl₅ [molybdenum pentachloride], after aniline, on two surfaces. The first is bare Mo(110), and the second is each member in turn"], "method": "Plane-wave PAW DFT, on periodic slabs. Learned potentials quenched any glass and proposed the poses and paths, and r²SCAN+rVV10 refined the lowest, so it gives the structures, bond lengths and charges. The other functionals' energies are single points on those structures, with hybrids only where the slab has a gap. A lower pose or path may exist, and only a few sorts of first reaction were searched. On a layer those were up to three sorts at what is left of the surface, and one attack on the inhibitor.", "known_errors": "Such calculations failed our test of whether they predict a measured selectivity. A kinetic rule, which we fixed beforehand, turned their energies into a call of growth on one surface, on the other, or with no selectivity. It was right for 22 of 50 published cases (44%), where always saying “no selectivity” is right for 25. Of the 25 selective cases it got 6 and had 3 backwards, and it called 9 of the other 25 selective. Where all the functionals agreed it was right for 19 of 38. On 24 further cases it got 11, as does that same guess. This tests the slabs, the energies and that rule together, and says nothing of any one energy's accuracy. The simpler comparisons of rates that are given here weren't tested themselves, and neither they nor the methods' agreement should be read as a forecast of whether or where a film grows. Each surface is one small, ideal patch, which is taken to stay as it is. A rate is that of the most reactive site that was found, however scarce, so a face with few such sites can seem as reactive as one with many. Steps, grain boundaries, dirt, later reactions, the precursor's decomposition in the gas and the growth of nuclei are left out, so a ratio of first steps' rates isn't a film's selectivity. This method's transition states missed our check against measurements: r²SCAN+rVV10 put 18 of 19, mostly of small molecules on silicon and metals, lower against the gas than experiments do, and was off by 0.38 eV on average (76% of their mean size, or 3.7 decades in a rate at 250 °C), and rev-vdW-DF2 by 0.30 eV (59%). A second check judged r²SCAN+rVV10's mean errors by pass marks that we fixed beforehand. Its measurements are mostly of small molecules, and its desorptions mostly of weakly bound ones, near 200 K. The 55 free-energy barriers to desorption from metals were 22% off, mostly too high, which passes, but is no better than guessing one value for all (rev-vdW-DF2 was 30% off, mostly too low, and misses). Without Au and Ag r²SCAN+rVV10's error is 32%, which would miss. The 31 on bare oxides and graphite were 18% off, which passes (rev-vdW-DF2 was 29% off, and misses). The 20 prefactors of desorption were 1.5 decades off, mostly too high, which only just passes, but is no better than guessing one value for all. The 16 free-energy barriers to a first reaction on metals were 26% off, mostly too low, which misses (rev-vdW-DF2 was 26% off, mostly too low, and misses). The 14 free-energy barriers to a layer's decomposition on metals were 51% off, mostly too high, which misses, and is no better than guessing one value for all (rev-vdW-DF2 was 50% off, and misses). The worst was four times too high, in a perfect layer that left its fragments no free site, and 3 more layers gave no value. The 10 chances that a precursor reacts at a collision were 4.2 decades off, too high in 8, which misses, and is no better than guessing one value for all (rev-vdW-DF2 was 4.0 decades off, too high in 8, and misses). About half of those references are our estimates from the dose that saturates a face, whereas the calculation is for its best site. The 12 chances that H₂ or CH₄ reacts at a collision with a metal were 1.6 decades off, too high in 12, which passes (rev-vdW-DF2 was 1.0 decades off, too high in 10, and passes). The 43 full layers' densities were 27% off, which misses. On metals the outcome was right for 42 of 43 molecules that react on heating, and 18 of 27 that leave whole, which misses. Another 5 of its slowest cases hadn't ended. No rate was checked for a precursor of Mo, Ru or Hf, on a native oxide, or for any precursor on a layer.", "definitions": "Energies are electronic ones, in eV, with no zero-point term. A binding energy, a top and a reaction energy count from the surface and the molecule apart, and are negative where they lie lower. A reaction's top is its highest saddle, or what stands in for one, and its products may lie higher still. Its barrier is that top above the whole molecule's bound state, as it's given. No barrier was searched between that state and the gas or a path's start, so the desorption barrier is taken as the binding's size. A reaction's values are those of the site where its path was followed, and its product may lie lower at another. A table of the fastest reaction's rates takes each method's own fastest at each temperature. But on a layer each reaction's way in from the gas was followed too, and gives the top where it's the harder step. A layer's loss counts from the intact layer, with any co-reactant apart. It's that of one of the better-held molecules, so a weaker one may go sooner, and the last ones later. A method that has no value for it is given r²SCAN+rVV10's in the fates. Those and the uptakes are a freshly dosed layer's, before any co-reactant. A star marks what is bound to the surface, and ·H a molecule or ligand that has taken up a hydrogen.", "rates": {"about": "Rates are by transition-state theory, from each named method's energies on r²SCAN+rVV10's structures, with a value for each temperature. The spread is the range of the methods' logarithms. rev-vdW-DF2 and optB88-vdW are close kin, so their agreement shows little. Gases are ideal, with their translation, rigid rotation, symmetry number and spin. Calculated vibrations are r²SCAN+rVV10's harmonic ones, of the whole molecule and of the surface's light atoms that it engages. A small imaginary one counts as real, and any under 50 cm⁻¹ is raised to that. Vibrations from the clean face are r²SCAN+rVV10's harmonic ones for the same sort of state without the inhibitor, so they leave out any entropy that crowding takes. Estimated vibrations come from a rule of ours, which turns a gas's rigid motions into soft vibrations and is fitted to calculated ones, so their prefactors are only typical ones. On 919 calculated states, most of them outside that fit, it misses the free energy's thermal part by 12% on average (about 13-fold in a rate at 280 °C), and by far more with bulky ligands, so it's shifted to match a like calculated state where there is one. Every site is taken to cover 0.2 nm², to match the calculated one, to ignore its neighbours and to trap each molecule that strikes it while it's empty. Desorption follows from that by detailed balance. “At once” marks a constant over kT/h, about 10¹³ s⁻¹, where this theory fails and no spread is given. A reaction's rate is how fast an unreacted site is converted for good, if that were its only reaction. A product can fall back until its by-product leaves, or until a further step uses it up, which is assumed to take a second. Only the time that a site spends unreacted is counted, so a rate can exceed that step's. A reaction with no barrier, whose product lies below the bound molecule, is taken straight from the gas, with no wait as that molecule, so its rate is an upper limit. A layer's group that leaves as a molecule counts as lost only once it's in the gas. An H atom that splits off an arriving molecule on a metal is assumed not to return. The rate includes the wait for a molecule, so it can't exceed the collisions, and methods that all reach that limit may still differ on the barrier. Tunnelling, other conformers and a weakly bound molecule's free gliding are left out, so the spread isn't the whole error. These are single steps on an ideal face, and not rates of growth.", "celsius": [250, 400, 550], "pressures_Pa": {"precursor": 10, "inhibitor": 100, "co-reactant": 100}}, "surfaces": {"Mo(110)": {"is": "bare Mo(110)", "work_function_eV": {"r²SCAN+rVV10": 4.74}}, "hydroxylated SiC": {"is": "4H-SiC(0001), with one OH on each top Si atom", "note": "The full, ordered layer is an idealised ending. It ends on a hexagonally stacked bilayer, which is one of this polytype's two sorts of terrace.", "slab's_band_edges_from_the_vacuum_eV": {"r²SCAN+rVV10": {"highest_filled": -5.78, "lowest_empty": -3.0}, "HSE06-D3(BJ)": {"highest_filled": -6.28, "lowest_empty": -2.91}}}}, "precursor_on_the_clean_surfaces": {"Mo(110)": {"cell": "1.12 nm², 64 atoms before the gas, 3×3 k-points and 510 eV", "doubts": ["Some of these results are doubtful; see the notes after them."], "whole_molecule": {"held_by": "4 bonds between its Mo and the face's Mo and 8 bonds between its Cl and the face's Mo", "shortest_distances_Å": {"its Mo to the face's Mo": 2.58, "its Cl to the face's Mo": 2.41}, "its_most_stretched_bond": "Mo–Cl, by 16%", "bader_charge_of_the_bound_molecule_e": -1.8, "binding_energy_eV": {"r²SCAN+rVV10": -6.78, "rev-vdW-DF2": -6.31, "optB88-vdW": -6.23, "spread": "0.55 eV (8%)"}, "vibrations": "calculated", "desorption": {"log10_prefactor_per_second_at_400_C": 17.4, "log10_rate_constant_per_second": {"r²SCAN+rVV10": [-46.6, -32.3, -23.3], "rev-vdW-DF2": [-42.0, -28.8, -20.4], "optB88-vdW": [-41.3, -28.2, -19.9], "spread": [5.3, 4.1, 3.4]}}}, "fastest_reaction_by_r²SCAN+rVV10_at_400_C": {"equation": "MoCl₅ → MoCl₄* + Cl*", "doubts": ["Some of these results are doubtful; see the notes after them."], "sort": "scission of its Mo–Cl bond", "bader_charge_of_the_gas's_atoms_at_its_end_e": -2.19, "reaction_energy_eV": {"r²SCAN+rVV10": -7.56, "rev-vdW-DF2": -6.98, "optB88-vdW": -6.85, "spread": "0.71 eV (9%)"}, "vibrations": "calculated", "notes_on_the_results": {"doubts": ["No barrier was found on the path to its product, so its rate is an upper limit."]}}, "log10_rate_of_the_fastest_reaction_per_site_per_second": {"r²SCAN+rVV10": [4.1, 4.1, 4.0], "rev-vdW-DF2": [4.1, 4.1, 4.0], "optB88-vdW": [4.1, 4.1, 4.0], "spread": [0.0, 0.0, 0.0]}, "notes_on_the_results": {"doubts": ["The search for poses also met a reacted state (MoCl₅ → MoCl₃* + Cl* + Cl*) at about -7.7 eV in r²SCAN+rVV10, below the bound molecule and every product on the surface that is given. No path to it is given, so the molecule may be held more firmly than these values and rates suggest."]}}, "hydroxylated SiC": {"cell": "0.98 nm², 132 atoms before the gas, 1×1 k-points and 540 eV", "whole_molecule": {"held_by": "no bond or hydrogen bond, going by distances", "shortest_distances_Å": {"its Cl to the face's H": 2.7}, "bader_charge_of_the_bound_molecule_e": 0.01, "binding_energy_eV": {"r²SCAN+rVV10": -0.49, "rev-vdW-DF2": -0.39, "optB88-vdW": -0.6, "HSE06-D3(BJ)": -0.61, "spread": "0.22 eV (45%)"}, "vibrations": "calculated", "desorption": {"log10_rate_constant_per_second": {"r²SCAN+rVV10": ["at once", "at once", "at once"], "rev-vdW-DF2": ["at once", "at once", "at once"], "optB88-vdW": [12.1, 13.1, "at once"], "HSE06-D3(BJ)": [12.0, 13.1, "at once"]}}}, "fastest_reaction_by_r²SCAN+rVV10_at_400_C": {"equation": "O–H* + MoCl₅ → O–MoCl₄* + HCl", "doubts": ["Some of these results are doubtful; see the notes after them."], "sort": "exchange of its Cl with the face's O–H", "lengths_at_its_top_Å": {"O–H, parting": 0.99, "H–Cl, forming": 3.21, "Mo–O, forming": 2.22}, "barrier_eV": {"r²SCAN+rVV10": 0.94, "rev-vdW-DF2": 0.91, "optB88-vdW": 0.92, "HSE06-D3(BJ)": 0.99, "spread": "0.08 eV (9%)"}, "top_eV": {"r²SCAN+rVV10": 0.45, "rev-vdW-DF2": 0.52, "optB88-vdW": 0.33, "HSE06-D3(BJ)": 0.38, "spread": "0.19 eV (42%)"}, "reaction_energy_with_the_by_product_in_the_gas_eV": {"r²SCAN+rVV10": -0.18, "rev-vdW-DF2": -0.02, "optB88-vdW": -0.23, "HSE06-D3(BJ)": -0.41, "spread": "0.39 eV (217%)"}, "desorption_barrier_of_the_by_product_eV": {"r²SCAN+rVV10": 0.33, "rev-vdW-DF2": 0.29, "optB88-vdW": 0.36, "HSE06-D3(BJ)": 0.33, "spread": "0.07 eV (21%)"}, "vibrations": "calculated", "log10_prefactor_per_second_at_400_C": 10.8, "notes_on_the_results": {"doubts": ["An approximate top stands in for its transition state, so its rate is rough.", "Its saddle is DFT's version of a proposed path's top, and wasn't joined to the reactants and the product, so a higher one may lie on the way."]}}, "log10_rate_of_the_fastest_reaction_per_site_per_second": {"r²SCAN+rVV10": [-6.1, -5.2, -4.6], "rev-vdW-DF2": [-6.9, -5.8, -5.0], "optB88-vdW": [-5.0, -4.3, -3.9], "HSE06-D3(BJ)": [-5.5, -4.7, -4.2], "spread": [1.9, 1.5, 1.1]}}}, "inhibitor_on_the_clean_surfaces": {"Mo(110)": {"cell": "1.12 nm², 64 atoms before the gas, 3×3 k-points and 510 eV", "whole_molecule": {"held_by": "10 bonds between its C and the face's Mo and 1 bond between its N and the face's Mo", "shortest_distances_Å": {"its C to the face's Mo": 2.2, "its N to the face's Mo": 2.3}, "its_most_stretched_bond": "C–C, by 5%", "bader_charge_of_the_bound_molecule_e": -0.97, "binding_energy_eV": {"r²SCAN+rVV10": -3.47, "rev-vdW-DF2": -3.16, "optB88-vdW": -2.94, "spread": "0.53 eV (15%)"}, "vibrations": "calculated", "desorption": {"log10_prefactor_per_second_at_400_C": 18.8, "log10_rate_constant_per_second": {"r²SCAN+rVV10": [-14.3, -6.9, -2.2], "rev-vdW-DF2": [-11.3, -4.6, -0.3], "optB88-vdW": [-9.2, -2.9, 1.0], "spread": [5.1, 4.0, 3.2]}}}, "fastest_reaction_by_r²SCAN+rVV10_at_400_C": {"equation": "aniline → NHPh* + H*, by N–H scission", "doubts": ["Some of these results are doubtful; see the notes after them."], "sort": "scission of its N–H bond", "lengths_at_its_top_Å": {"N–H, parting": 1.4}, "bader_charge_of_the_gas's_atoms_at_its_end_e": -1.69, "barrier_eV": {"r²SCAN+rVV10": 0.92, "rev-vdW-DF2": 0.9, "optB88-vdW": 0.92, "spread": "0.02 eV (2%)"}, "top_eV": {"r²SCAN+rVV10": -2.55, "rev-vdW-DF2": -2.26, "optB88-vdW": -2.02, "spread": "0.53 eV (21%)"}, "reaction_energy_eV": {"r²SCAN+rVV10": -3.72, "rev-vdW-DF2": -3.34, "optB88-vdW": -3.16, "spread": "0.56 eV (15%)"}, "vibrations": "calculated", "log10_prefactor_per_second_at_400_C": 13.5, "notes_on_the_results": {"doubts": ["By r²SCAN+rVV10 at 400 °C its H could return within a second, so its rate holds only if that H is carried off.", "Its reaction energy is that of a lower form of the product, to which no way was calculated."]}}, "log10_rate_of_the_fastest_reaction_per_site_per_second": {"r²SCAN+rVV10": [5.3, 5.3, 5.3], "rev-vdW-DF2": [5.3, 5.3, 5.3], "optB88-vdW": [5.3, 5.3, 5.3], "spread": [0.0, 0.0, 0.0]}, "other_reactions": [{"equation": "aniline → C₆H₆N* + H*, by C–H scission", "r²SCAN+rVV10": {"reaction_energy_eV": -3.48}}]}, "hydroxylated SiC": {"cell": "0.98 nm², 132 atoms before the gas, 1×1 k-points and 540 eV", "whole_molecule": {"held_by": "1 hydrogen bond between its N and the face's H", "shortest_distances_Å": {"its N to the face's H": 1.82}, "bader_charge_of_the_bound_molecule_e": 0.08, "binding_energy_eV": {"r²SCAN+rVV10": -0.64, "rev-vdW-DF2": -0.55, "optB88-vdW": -0.74, "HSE06-D3(BJ)": -0.64, "ωB97M-V": -0.67, "spread": "0.19 eV (30%)"}, "vibrations": "calculated", "desorption": {"log10_prefactor_per_second_at_400_C": 16.8, "log10_rate_constant_per_second": {"r²SCAN+rVV10": [11.9, 13.0, "at once"], "rev-vdW-DF2": [12.6, "at once", "at once"], "optB88-vdW": [10.9, 12.2, 13.0], "HSE06-D3(BJ)": [11.9, 13.0, "at once"], "ωB97M-V": [11.5, 12.7, "at once"], "spread": [1.7, null, null]}}}, "fastest_reaction_by_r²SCAN+rVV10_at_400_C": {"equation": "OH* + aniline → NHPh* + H₂O", "doubts": ["Some of these results are doubtful; see the notes after them."], "sort": "condensation of its N–H with the face's O–H group", "lengths_at_its_top_Å": {"N–H, parting": 1.39, "Si–O, parting": 2.8, "H–O, forming": 1.07, "Si–N, forming": 1.83}, "barrier_eV": {"r²SCAN+rVV10": 3.31, "rev-vdW-DF2": 3.19, "optB88-vdW": 3.37, "HSE06-D3(BJ)": 3.2, "ωB97M-V": 3.4, "spread": "0.21 eV (6%)"}, "top_eV": {"r²SCAN+rVV10": 2.68, "rev-vdW-DF2": 2.64, "optB88-vdW": 2.63, "HSE06-D3(BJ)": 2.56, "ωB97M-V": 2.73, "spread": "0.17 eV (6%)"}, "reaction_energy_with_the_by_product_in_the_gas_eV": {"r²SCAN+rVV10": 1.3, "rev-vdW-DF2": 1.27, "optB88-vdW": 1.18, "HSE06-D3(BJ)": 1.12, "ωB97M-V": 1.17, "spread": "0.18 eV (14%)"}, "the_same_with_the_product_settled_to_a_lower_form_which_the_rates_do_not_use_eV": {"r²SCAN+rVV10": 1.18, "rev-vdW-DF2": 1.17, "optB88-vdW": 1.08, "HSE06-D3(BJ)": 1.02, "ωB97M-V": 1.05, "spread": "0.16 eV (14%)"}, "desorption_barrier_of_the_by_product_eV": {"r²SCAN+rVV10": 0.6, "rev-vdW-DF2": 0.54, "optB88-vdW": 0.57, "HSE06-D3(BJ)": 0.54, "ωB97M-V": 0.51, "spread": "0.09 eV (15%)"}, "vibrations": "calculated and estimated", "log10_prefactor_per_second_at_400_C": 12.8, "notes_on_the_results": {"doubts": ["A stretch of its way has no located saddle, and a higher one may lie there.", "Its top has no imaginary vibration among the atoms that were moved, so it's very flat, or needs more of the face to move."]}}, "log10_rate_of_the_fastest_reaction_per_site_per_second": {"r²SCAN+rVV10": [-26.3, -20.2, -16.3], "rev-vdW-DF2": [-25.9, -19.9, -16.0], "optB88-vdW": [-25.8, -19.8, -16.0], "HSE06-D3(BJ)": [-25.2, -19.3, -15.6], "ωB97M-V": [-26.8, -20.6, -16.6], "spread": [1.6, 1.3, 1.0]}}}, "inhibitor_layers": {"Mo(110)": {"form": "a layer of C₆H₆N from aniline, held by N–Mo and C–Mo bonds (aniline → C₆H₆N* + ½ H₂)", "molecules_in_the_cell": 4, "molecules_per_nm2": 2.6, "height_Å": 2.8, "bonds_to_the_face": {"N–Mo": {"for_each_molecule": 2.2, "mean_Å": 2.29}, "C–Mo": {"for_each_molecule": 9.5, "mean_Å": 2.43}}, "share_of_the_face_hidden_from_above": 0.93, "widest_opening_from_above_Å": 1.1, "widest_opening_with_one_missing_Å": 4.7, "energy_of_adding_the_first_eV": {"r²SCAN+rVV10": -3.3, "rev-vdW-DF2": -3.06, "optB88-vdW": -2.84, "spread": "0.46 eV (14%)"}, "loss_by_H₂": {"equation": "C₆H₆N* + H₂ → aniline + H*", "doubts": ["Some of these results are doubtful; see the notes after them."], "top_eV": {"r²SCAN+rVV10": 1.12, "rev-vdW-DF2": 1.14, "optB88-vdW": 1.23, "spread": "0.11 eV (10%)"}, "note": "In r²SCAN+rVV10 its top is crossed far faster than this, and the rate is set by the escape of what leaves.", "reaction_energy_with_the_by_product_adsorbed_eV": {"r²SCAN+rVV10": -0.27, "rev-vdW-DF2": -0.11, "optB88-vdW": -0.04, "spread": "0.23 eV (85%)"}, "reaction_energy_with_the_by_product_in_the_gas_eV": {"r²SCAN+rVV10": 2.42, "rev-vdW-DF2": 2.2, "optB88-vdW": 2.02, "spread": "0.40 eV (17%)"}, "the_same_with_the_product_settled_to_a_lower_form_which_the_rates_do_not_use_eV": {"r²SCAN+rVV10": 2.03, "rev-vdW-DF2": 1.83, "optB88-vdW": 1.66, "spread": "0.37 eV (18%)"}, "vibrations": "calculated", "notes_on_the_results": {"doubts": ["A stretch of its way has no located saddle, and a higher one may lie there.", "One of its bonds parts where no saddle was located, so its saddle is that of another stage.", "The layer is crowded, in that its weakest molecule gains 0.5 eV less than a lone one in r²SCAN+rVV10. Any one molecule's loss can relieve that, so a fast loss may only thin the layer."]}}}, "hydroxylated SiC": {"no_layer": "No layer was built, since by r²SCAN+rVV10 the whole molecule leaves within a second even at 100 °C, and no reaction that was found would leave a lasting product within an hour at 1 kPa and up to 400 °C."}}, "precursor_on_a_full_layer": {"Mo(110)": {"cell": "1.54 nm², with 140 atoms in the slab and its layer, 2×2 k-points and a cutoff of 510 eV", "doubts": ["Some of these results are doubtful; see the notes after them."], "whole_molecule": {"held_by": "the charge that it has traded with the surface, with hydrogen bonding of its Cl to an inhibitor's H", "shortest_distances_Å": {"its Cl to an inhibitor's H": 2.27}, "height_of_its_Mo_above_the_undisturbed_layer's_highest_heavy_atom_Å": 3.3, "bader_charge_of_the_bound_molecule_e": -0.88, "binding_energy_eV": {"r²SCAN+rVV10": -2.32, "rev-vdW-DF2": -1.84, "optB88-vdW": -2.09, "spread": "0.48 eV (21%)"}, "vibrations": "estimated", "desorption": {"log10_prefactor_per_second_at_400_C": 16.8, "log10_rate_constant_per_second": {"r²SCAN+rVV10": [-4.1, 0.6, 3.5], "rev-vdW-DF2": [0.5, 4.1, 6.4], "optB88-vdW": [-2.0, 2.3, 4.9], "spread": [4.6, 3.5, 2.9]}}}, "fastest_reaction_by_r²SCAN+rVV10_at_400_C": {"equation": "[C₆H₅N]H* + MoCl₅ → [C₆H₅N]MoCl₄* + HCl, where the inhibitor's group is in square brackets", "sort": "an attack at the inhibitor's own N–H", "lengths_at_its_top_Å": {"N–H, parting": 1.53, "H–Cl, forming": 1.43, "Mo–N, forming": 1.88}, "barrier_eV": {"r²SCAN+rVV10": 1.76, "rev-vdW-DF2": 1.5, "optB88-vdW": 1.49, "spread": "0.27 eV (15%)"}, "reaction_energy_with_the_by_product_in_the_gas_eV": {"r²SCAN+rVV10": -0.73, "rev-vdW-DF2": -0.54, "optB88-vdW": -0.74, "spread": "0.20 eV (27%)"}, "desorption_barrier_of_the_by_product_eV": {"r²SCAN+rVV10": 0.6, "rev-vdW-DF2": 0.57, "optB88-vdW": 0.63, "spread": "0.06 eV (10%)"}, "vibrations": "estimated", "log10_prefactor_per_second_at_400_C": 12.0}, "note_on_the_rates": "They take the molecule to wait as the bound ion, whose coverage isn't known. An empty site's rate, which is an upper limit, has a log10 of 2.3 at 400 °C in r²SCAN+rVV10.", "log10_rate_of_the_fastest_reaction_per_site_per_second": {"r²SCAN+rVV10": [-1.2, 1.1], "rev-vdW-DF2": [-2.4, 0.5, 0.4], "optB88-vdW": [-2.3, 0.9, 2.0]}, "notes_on_the_results": {"doubts": ["The bound precursor is partly or wholly an ion, with no bond to the face or the layer. Such ions repel, so this binding holds only for about one to a cell, and doesn't show that they would fill the sites. No hybrid checked that transfer of charge, which semilocal functionals tend to overstate."]}}}, "precursor_on_a_layer_with_one_molecule_missing": {"Mo(110)": {"cell": "1.54 nm², with 127 atoms in the slab and its layer, 2×2 k-points and a cutoff of 510 eV", "not_searched": ["No further reaction was searched, since in the learned potential the precursor reacts freely with the face itself."], "whole_molecule": {"held_by": "bonding of its Mo to the face's Mo and bonding of its Cl to the face's Mo", "shortest_distances_Å": {"its Cl to the face's Mo": 2.48, "its Mo to the face's Mo": 2.53}, "height_of_its_Mo_above_the_undisturbed_layer's_highest_heavy_atom_Å": -0.2, "bader_charge_of_the_bound_molecule_e": -2.05, "binding_energy_eV": {"r²SCAN+rVV10": -6.45, "rev-vdW-DF2": -5.9, "optB88-vdW": -5.85, "spread": "0.60 eV (9%)"}, "vibrations": "estimated", "desorption": {"log10_prefactor_per_second_at_400_C": 18.1, "log10_rate_constant_per_second": {"r²SCAN+rVV10": [-42.8, -29.2, -20.6], "rev-vdW-DF2": [-37.5, -25.1, -17.2], "optB88-vdW": [-37.0, -24.7, -16.9], "spread": [5.8, 4.5, 3.7]}}}, "fastest_reaction_by_r²SCAN+rVV10_at_400_C": {"equation": "MoCl₅ → MoCl₄* + Cl*", "doubts": ["Some of these results are doubtful; see the notes after them."], "sort": "scission of its Mo–Cl bond", "reaction_energy_eV": {"r²SCAN+rVV10": -6.49, "rev-vdW-DF2": -5.87, "optB88-vdW": -5.77, "spread": "0.72 eV (11%)"}, "vibrations": "from the clean face and estimated", "notes_on_the_results": {"doubts": ["No barrier was found on the path to its product, so its rate is an upper limit.", "That nothing hinders its way from the gas is the learned potential's finding alone."]}}, "log10_rate_of_the_fastest_reaction_per_site_per_second": {"r²SCAN+rVV10": [4.1, 4.1, 4.0], "rev-vdW-DF2": [4.1, 4.1, 4.0], "optB88-vdW": [4.1, 4.1, 4.0], "spread": [0.0, 0.0, 0.0]}}}, "comparison": {"about": "These are calculated steps on ideal slabs, and no forecast of whether or where a film grows, even where the methods agree. A rule that we built on such steps called 22 of 50 published cases of selective deposition rightly (44%), where always saying “no selectivity” gets 25. What follows comes from the same states as the rates above. The precursor's uptake is how often an empty site gains it for at least a second. Where the bound molecule stays that long, every collision is assumed to count, less any that a calculated saddle before that state turns back. Otherwise it's the collisions times the chance of its likeliest reaction that leaves its central atom there. It has a range where a product can fall back or carry that atom off, or where the whole molecule, if it ignored its neighbours, would fill most sites but leaves within a second, as the further step that uses that state up takes a second or no time. Where r²SCAN+rVV10 has a by-product leave within that second, its calculated exit is the further step, and gives no range. By our own criterion the inhibitor stays where a lone molecule takes the layer's form within 100 s at 100 Pa, and then can't return to the gas within a second. A form that loses an H to a metal, or an acidic one to a bare metallic nitride's N or a metal's adsorbed O (whose hop to the metal is assumed), stays instead unless it's over 0.2 eV uphill in free energy, with that H adsorbed or gone as H₂ at 0.1 Pa, and always where we lack the H's energy. The layer is then taken to be complete, unless heat removes one of its molecules, or takes one over the top of a scission on a metal (other than a β hydrogen's), within a second, which may only thin it, and the precursor then has no rate. Nor has it where a form that wouldn't last crosses such a top, or loses one of two fragments other than H, sooner than it returns to the gas. Otherwise, where no form stays the surface is taken to be clean, though a few molecules may still break there, and where only another form does, whose layer wasn't calculated, the precursor has no rate. A layer is full by our own cut-off on what a further molecule gains, and a missing molecule's site is as it was before the inhibitor came. Further bonds, cross-links and reactions of a molecule's leftover ligands are left out, and only a few sorts of loss were searched. A form that has given off a by-product is assumed not to return, though on a hydroxylated oxide it might, by taking a neighbouring OH's proton.", "the_inhibitor's_fate": {"Mo(110)": {"note": "These leave out its decomposition, which has no calculated rate.", "r²SCAN+rVV10": ["stays unless it decomposes", "stays unless it decomposes", "stays unless it decomposes"], "rev-vdW-DF2": ["stays unless it decomposes", "stays unless it decomposes", "stays unless it decomposes"], "optB88-vdW": ["stays unless it decomposes", "stays unless it decomposes", "stays unless it decomposes"]}, "hydroxylated SiC": {"r²SCAN+rVV10": ["reacts too slowly to stay", "reacts too slowly to stay", "reacts too slowly to stay"], "rev-vdW-DF2": ["reacts too slowly to stay", "reacts too slowly to stay", "reacts too slowly to stay"], "optB88-vdW": ["reacts too slowly to stay", "reacts too slowly to stay", "reacts too slowly to stay"], "HSE06-D3(BJ)": ["reacts too slowly to stay", "reacts too slowly to stay", "reacts too slowly to stay"], "ωB97M-V": ["reacts too slowly to stay", "reacts too slowly to stay", "reacts too slowly to stay"]}}, "log10_of_the_precursor's_uptake_on_Mo(110)_over_that_on_hydroxylated SiC": {"without the inhibitor": {"r²SCAN+rVV10": [10.3, 9.3, 8.6], "rev-vdW-DF2": [11.0, 9.9, 9.1], "optB88-vdW": [9.1, 8.4, 7.9], "spread": [1.9, 1.5, 1.2]}}, "at_400_C": {"the inhibitor": "By r²SCAN+rVV10, on Mo(110) the inhibitor stays unless it decomposes, and on hydroxylated SiC it reacts too slowly to stay. On Mo(110) no rate is given for the layer's loss by heat. The film's own surface is like Mo(110), so in this model further doses of the inhibitor would fare on the film as they do there.", "without the inhibitor": "By r²SCAN+rVV10, on Mo(110) the precursor binds by 6.8 eV and stays, and is assumed to be taken up at every collision, which is an upper limit, as any barrier on its way in is left out. On hydroxylated SiC the precursor is taken up by reacting (O–H* + MoCl₅ → O–MoCl₄* + HCl), at very roughly 10^-5 s⁻¹. On hydroxylated SiC the top is approximate, so the rate is rough. On hydroxylated SiC part of that reaction's way has no calculated top, so the rate may be too high. Its calculated uptake is at least tenfold faster on Mo(110) by all 3 methods."}}, "run_times": {"about": "Measured hours of all the calculations that this pair draws on, most of which other records share. A card is a GPU.", "programs": ["dft", "dft", "PET-MAD-S 1.6.0", "simple-dftd3 1.7"], "r²SCAN+rVV10": {"core_hours": 1035.12, "card_hours": 0.94}, "rev-vdW-DF2": {"core_hours": 101.62}, "optB88-vdW": {"core_hours": 100.5}, "HSE06-D3(BJ)": {"core_hours": 28.39}, "ωB97M-V": {"core_hours": 18.5}, "searches, and other runs": {"core_hours": 370.2, "card_hours": 0.23}}}